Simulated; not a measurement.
{"formula": "Rb2Ca2AsP", "space_group": "P4mm", "property": "Bader charges", "method": {"name": "r²SCAN+rVV10, with Bader's analysis of the density", "program": "our DFT code", "known_error": "In our tests on over 100 crystals, our DFT code's and VASP's mean charges of an element differed by 0.01 e in the median, and by about 0.3 e at most, in perchlorates, where our DFT code's match a calculation with all the electrons."}, "notes": ["A Bader charge is not an oxidation state: in a salt it's usually smaller, and in an alloy it also counts how the atoms share the space.", "Our own script averages the atoms' charges, and gives any maximum of the density on a bond between two like atoms of a non-metal or metalloid to those atoms.", "The remaining notes are on the crystal's structure and ground state.", "The gap in r²SCAN+rVV10 is typically 20 to 30% too narrow, by our tests."], "values": {"mean_charges_e": {"Rb": 0.72, "Ca": 1.37, "As": -2.08, "P": -2.11}, "mean_basin_volumes_Å3": {"Rb": 32.7, "Ca": 15.6, "As": 52.9, "P": 50.6}}, "structure": {"cell": {"a": 5.067, "c": 7.796}, "sites": [["Rb", "1a", 0, 0, 0], ["Rb", "1b", 0.5, 0.5, 0.2514], ["Ca", "2c", 0.5, 0, 0.6313], ["As", "1a", 0, 0, 0.4397], ["P", "1b", 0.5, 0.5, 0.8087]], "relaxed_in": "r²SCAN+rVV10", "starting_structure": "a calculated one from the Open Quantum Materials Database"}, "ground_state": {"method": "r²SCAN+rVV10", "program": "our DFT code", "energy_above_hull_meV_per_atom": 1, "magnetic_order": "none"}, "run_times": {"this_property": ["Our DFT code, r²SCAN+rVV10 single point with Bader charges (6 atoms, 192 k-points): 9 s on 4 vCPUs (AMD EPYC)."]}}